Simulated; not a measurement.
{"formula": "BaCaLa2Ni", "space_group": "P4/mmm", "property": "plasma frequency and Fermi velocity", "method": {"name": "r²SCAN", "program": "The DFT code and BoltzTraP2 26.3.1", "known_error": "In our tests on 28 metals, its plasma frequencies missed the measured ones by 13% in the median and were mostly too high, most of all in the magnets Fe and FeSn, at 1.7 and 2.6 times the measured."}, "notes": ["BoltzTraP2 interpolated the bands from 715 irreducible k-points. The sums over the Fermi surface are at 300 K, without spin–orbit coupling. The plasma frequency is Drude's, unscreened. All electrons are taken to have one mean free path λ, which isn't calculated. Correlations that make electrons heavier are left out."], "structure": {"cell": {"a": 5.584, "c": 6.02}, "sites": [["Ba", "1a", 0, 0, 0], ["Ca", "1c", 0.5, 0.5, 0], ["La", "2e", 0, 0.5, 0.5], ["Ni", "1d", 0.5, 0.5, 0.5]], "relaxed_in": "r²SCAN", "starting_structure": "a calculated one from the Alexandria database"}, "values": {"plasma_frequency_eV": 2.53, "rms_fermi_velocity_1e5_m_per_s": 3.41, "resistivity_times_mean_free_path_1e-16_ohm_m2": 27.4, "lowest_plasma_frequency_eV": 2.18, "highest_plasma_frequency_eV": 2.68, "resistivity_times_mean_free_path_along_best_axis_1e-16_ohm_m2": 24.5, "resistivity_times_mean_free_path_along_worst_axis_1e-16_ohm_m2": 36.2}, "ground_state": {"method": "r²SCAN", "program": "dft", "energy_above_hull_meV_per_atom": 90, "magnetic_order": "none"}, "notes_on_the_results": {"notes": ["The plasma frequency is 2.68 eV in the ab plane and 2.18 along c, with a root mean square of 2.53. On their own k-mesh, these sums have 0.79 states per eV and atom at the Fermi level.", "The resistivity times λ is 24.5 × 10⁻¹⁶ Ω m² in the ab plane and 36.2 along c, with a harmonic mean of 27.4."]}, "run_times": {"this_property": ["r²SCAN single point with band energies, 2 runs (5 atoms, 250 k-points): 12 s (bands at 48 k-points) and 22 s (bands at 120 k-points) on 4 vCPUs (Intel Xeon).", "r²SCAN single point with band energies, 5 runs (5 atoms, 250 k-points): from 8 s to 14 s (both of those: bands at 320 k-points) on 16 vCPUs, summing to 53 s.", "BoltzTraP2, band interpolation and Boltzmann transport, 4 runs (5 atoms): from 2 s (6 bands, 48 irreducible k-points) to 5 s (5 bands, 715 irreducible k-points) on 4 vCPUs (AMD EPYC), summing to 13 s.", "Together these used 17 vCPU-minutes."]}}